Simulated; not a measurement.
{"formula": "MnSiO3", "space_group": "P2_1/c", "property": "core-level binding energy in X-ray photoemission", "of": {"line": "O 1s"}, "method": {"name": "r²SCAN+U (U = 1.7 eV on Mn) without the valence electrons' spin–orbit coupling, with a core electron taken out of one atom in a supercell of 80 atoms, and the valence electrons relaxed (ΔSCF)", "program": "dft", "known_error": "We have set no line with a U against a measurement. Without one, r²SCAN's own energies in crystals with a gap were usually too high, by up to 1.3 eV for a 1s line and 3.8 for others."}, "notes": ["The spins were started in the crystal's antiferromagnetic order.", "Counted from the valence band's top, an energy tells as much of that top as of the atom's charge, and a spectrum that is counted from the Fermi level would lie higher.", "The sites of O are numbered as the structure lists them, and a value without a site is the mean over its atoms.", "The energies are the calculation's own, with no measured line to set their scale. In the supercell, the DFT code's search for a lower state of the electrons was off. Satellites, vibrations and surfaces are left out.", "The remaining notes are on the crystal's structure and ground state.", "The measured crystal that matches it was made under high pressure, and may be only metastable at normal pressure.", "In our tests on oxides of divalent Mn or Ni, the gap in r²SCAN with a U was mostly too narrow, by up to 1.8 eV.", "r²SCAN+U can choose the wrong magnetic order, or give one to a crystal that really has none."], "structure": {"cell": {"a": 9.616, "b": 9.234, "c": 5.318, "beta": 102.89}, "sites": [["Mn", "4e", 0.2481, 0.0122, 0.4797], ["Mn", "4e", 0.249, 0.649, 0.4836], ["Si", "4e", 0.0505, 0.1653, 0.8004], ["Si", "4e", 0.4552, 0.1628, 0.2414], ["O", "4e", 0.1013, 0.213, 0.1081], ["O", "4e", 0.1225, 0.6593, 0.77], ["O", "4e", 0.1297, 0.0182, 0.7548], ["O", "4e", 0.3722, 0.6615, 0.1945], ["O", "4e", 0.3801, 0.0071, 0.2187], ["O", "4e", 0.3968, 0.2404, 0.4792]], "relaxed_in": "r²SCAN+U (U = 1.7 eV on Mn)", "starting_structure": "a measured one from the Crystallography Open Database"}, "values": {"binding_energy_from_the_valence_band_top_eV": 530.5, "binding_energy_from_the_valence_band_top_by_site_eV": {"O1": 531.25, "O2": 530.26, "O3": 530.06, "O4": 530.27, "O5": 529.91, "O6": 531.24}, "counted_from": "the valence band's top"}, "ground_state": {"method": "r²SCAN+U", "program": "dft", "energy_above_hull_meV_per_atom": 0, "magnetic_order": "antiferromagnetic"}, "notes_on_the_results": {"notes": ["The same calculation in plain r²SCAN gives a mean of 531.06 eV.", "The hole leaves the supercell charged. The DFT code adds 0.64 eV for its periodic images, with the electrons' permittivity of 3.2 to 3.4 that it gives in PBEsol+U."]}, "run_times": {"this_property": ["r²SCAN+U single point (40 atoms, 10 k-points, spin-polarised): 41 s on 4 vCPUs (AMD EPYC).", "PBEsol+U DFPT permittivity and Born charges with their ground state (40 atoms, 20 k-points, further k-points of its own for the field's response, spin-polarised): 2.1 min on 16 vCPUs (AMD EPYC).", "pydefect, image-charge correction: 2 s on 4 vCPUs (AMD EPYC).", "r²SCAN+U ΔSCF core-level binding energy from a ground state and a core-hole run, 6 runs (80 atoms, 5 k-points, spin-polarised): 1.9 to 2.6 min each on 16 vCPUs, summing to 14 min.", "r²SCAN single point (40 atoms, 10 k-points, spin-polarised): 38 s on 4 vCPUs (AMD EPYC).", "r²SCAN ΔSCF core-level binding energy from a ground state and a core-hole run, 6 runs (80 atoms, 5 k-points, spin-polarised): 2.2 to 3.0 min each on 16 vCPUs (AMD EPYC), summing to 15 min.", "Together these used 8.4 vCPU-hours."]}}